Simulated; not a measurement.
{"step": "N2H4* + Br* → NH2NH* + HBr*", "covered_by": "Br*, 4 in the cell, or 3.6 a nm²", "face": "Mo(110)", "about": "Part of a network of reactions for the thermal atomic layer deposition of Mo on itself. The slab was cut from the crystal at rev-vdW-DF2's lattice (a = 3.149 Å), and is 6.7 Å thick, with its lowest 50% of atoms held. In rev-vdW-DF2's tests of this slab with Cl, CO and an adatom, a finer k-mesh than the energies' moved an energy of adsorption by up to 0.03 eV (1.5%), a wider cell (where the site was the same) by 0.02 eV (0.8%), and more held layers by 0.02 eV (0.9%), where the percentages are of those energies' mean size. ", "method": "Plane-wave PAW DFT in our DFT code. rev-vdW-DF2 made the structures and vibrations, from starts that learned potentials proposed, and r²SCAN+rVV10, optB88-vdW and RPBE are single points on those structures. optB88-vdW is close kin to rev-vdW-DF2, so their agreement shows little. RPBE has no dispersion, so it binds large fragments too weakly, to the slab and to each other. A star marks what is adsorbed. Energies are electronic, with no zero-point energy unless they say so. PET-MAD ran with D3 dispersion. The slab is Mo64, with its lowest 32 atoms held, in a cell of 1.12 nm² by 22.5 Å, with a dipole correction. Its k-mesh is 2×2 shifted for structures and 3×3 for energies, which are extrapolated from a Gaussian smearing of 0.2 eV. Each energy had a search for lower electronic states. rev-vdW-DF2's also tested for a magnet, and the other methods have spin only where it found one. In a bond or a structure the slab's atoms are marked (s) and the layer's (l), and z is from the slab's highest atom under the layer alone. Atoms count as bonded within 1.22 times the sum of their covalent radii plus 0.1 Å, and hollows of different stacking aren't told apart. Wavenumbers are with the slab held still, so by the reduced mass the stretch of a bond to one of its atoms is too low, by up to about half where that atom is much the lighter. The layer is held still too, so the stretch of a heavy atom's bond to one of its light atoms can be several times too low. The layer's copies are spectators, and whatever the equation names is added to them. Every structure has that same count, which stay whole on the slab but are arranged anew, and its energy is taken against the layer alone, as its own search arranged it, which needn't be the lowest way. What is added can squeeze the spectators into the rest of a small cell, which can cost more than on a wide face at this coverage. Only a metal atom that is added, bare or in a complex, may bond to spectators, and not if one of its ligands is their like. Any other bond to one counts as another species, and so as another step. Whether such a layer would form, or last at a process's temperature, isn't tested here. Each reactant and product is at its lowest found, in a cell of its own with the whole layer.", "the_layer_alone_in_rev-vdW-DF2": {"copies_by_their_bonds": {"Br to 3 Mo": 4}}, "search": "The learned potential PET-MAD began 18 scans and 40 guesses with the bonds half made, tried tops in 80 further arrangements of the spectators, and refined the lowest. DFT tried 2 of its lowest paths, and a lower one may exist. Moves between sites, of the spectators too, are taken to be faster than the step.", "known_errors": ["Against 15 barriers of small molecules on Ru, Rh, Ir and NiAl, derived from measurements (three are those of functionals that match molecular beams, one of them RPBE), the mean absolute error was 0.41 eV (46% of the mean size) in rev-vdW-DF2, 0.50 (55%) in r²SCAN+rVV10, 0.35 (39%) in optB88-vdW and 0.16 (18%) in RPBE. On average rev-vdW-DF2 put the 7 from the gas 0.56 eV (77%) too low, the 5 splittings on the surface 0.29 eV (31%) too low and the 3 recombinations 0.28 eV (22%) too high. In rev-vdW-DF2, 29 differences between them of over 0.2 eV (0.87 on average) were 58% off, and 86% had the right sign. So rev-vdW-DF2 missed our pass mark (0.2 eV and 25%, with differences under 50% off and 85% right in sign). RPBE met it. Trends between faces are barely tested. No measured case had a halogen, a precursor or a large ligand, or was on Mo or a silicide.", "That check is of clean faces. Among spectators only two values were checked, water's binding among O on Ru and CO's barrier to burning among O on Rh (with 0.44 of a layer, against the measured 0.5), and the mean absolute error was 0.18 eV (20% of the mean size) in rev-vdW-DF2, 0.33 (37%) in r²SCAN+rVV10, 0.18 (21%) in optB88-vdW and 0.27 (30%) in RPBE. These are too few for a pass.", "A lower arrangement may exist. A fragment that is no step's reactant has seldom had such a start.", "Of 161 random states and tops on covered faces, a search twice as long from another seed found one lower by over 0.1 eV for 29 (18%), by 1.12 eV at most, and only a higher one for 25. It found one for 1 of the 2 that had none.", "In 14 random cases with no spin in the narrower cells, VASP's r²SCAN+rVV10 gave the saddles' heights over their two ends within 0.008 eV of this program's on average (1.0% of their mean size), and 0.04 eV at worst."], "outcome": "The top is a saddle that was converged on DFT's forces, with a negative curvature along its mode. DFT relaxations from its two sides gave the structures before and after it. Those could stop at 0.05 eV/Å, so either may be a shelf and no true minimum.", "top_above_the_reactants_eV": {"covered": {"rev-vdW-DF2": 2.05, "r²SCAN+rVV10": 2.22, "optB88-vdW": 2.01, "RPBE": 2.0, "range": "0.22 eV, 11% of their mean size (0.21 eV without RPBE)"}}, "top_above_the_products_eV": {"covered": {"rev-vdW-DF2": 0.74, "r²SCAN+rVV10": 0.78, "optB88-vdW": 0.69, "RPBE": 0.64, "range": "0.14 eV, 20% of their mean size (0.09 eV without RPBE)"}}, "reaction_energy_eV": {"covered": {"rev-vdW-DF2": 1.31, "r²SCAN+rVV10": 1.44, "optB88-vdW": 1.33, "RPBE": 1.36, "range": "0.13 eV, 10% of their mean size (0.13 eV without RPBE)", "signs": "agree"}, "clean": {"rev-vdW-DF2": 1.31, "r²SCAN+rVV10": 1.44, "optB88-vdW": 1.31, "RPBE": 1.36}}, "rates": {"about": "By transition-state theory, at kT/h over the highest in free energy of the top and the two sides, with no tunnelling, diffusion or count of equivalent paths. Where two fragments meet, a constant is per site, and is to be multiplied by both coverages. The adsorbate's atoms vibrate harmonically on a rigid slab, with imaginary modes and those under 50 cm⁻¹ raised to that, which understates the entropy of what is loosely bound. They leave out the layer's own vibrations and the entropy of its arrangements.", "°C": [200, 300, 400], "forward": {"rev-vdW-DF2_zero_point_change_to_the_top_eV": -0.19, "rev-vdW-DF2_prefactor_over_the_top_at_300_°C_per_s": "3.3e+13", "log10_rate_constant_per_s": {"rev-vdW-DF2": [-6.3, -2.8, -0.3], "r²SCAN+rVV10": [-8.2, -4.3, -1.6], "optB88-vdW": [-5.9, -2.5, 0.0], "RPBE": [-5.8, -2.4, 0.1], "range": [2.4, 1.9, 1.7], "range_without_RPBE": [2.3, 1.8, 1.6]}}, "backward": {"rev-vdW-DF2_zero_point_change_to_the_top_eV": -0.03, "rev-vdW-DF2_prefactor_over_the_top_at_300_°C_per_s": "2.3e+13", "log10_rate_constant_per_s": {"rev-vdW-DF2": [5.7, 7.1, 8.1], "r²SCAN+rVV10": [5.3, 6.8, 7.8], "optB88-vdW": [6.3, 7.6, 8.5], "RPBE": [6.7, 8.0, 8.8], "range": [1.4, 1.2, 1.0], "range_without_RPBE": [1.0, 0.8, 0.7]}}}, "in_rev-vdW-DF2": {"apart": {"N2H4*": "N to 1 Mo (×2)", "Br*": "Br to 3 Mo", "HBr*": "Br to 2 Mo", "NH2NH*": "N to 2 Mo; N to 1 Mo"}, "along_the_path": {"before": {"eV_against_the_top_on_the_structures_mesh": -2.02, "parting_N1–H2_Å": 1.03, "forming_H2–Br7_Å": 4.57, "bonded": "N to 1 Mo (×2); Br to 2 Mo"}, "top": {"eV_against_the_top_on_the_structures_mesh": 0.0, "parting_N1–H2_Å": 2.41, "forming_H2–Br7_Å": 1.47, "bonded": "N to 1 Mo (×2); Br to 1 Mo"}, "after": {"eV_against_the_top_on_the_structures_mesh": -0.7, "parting_N1–H2_Å": 4.09, "forming_H2–Br7_Å": 1.48, "bonded": "N to 2 Mo; N to 1 Mo; Br to 1 Mo"}}, "at_the_top": {"bonds_to_the_slab_Å": {"N1–Mo(s)": [2.07], "N4–Mo(s)": [2.26], "Br7–Mo(s)": [2.79]}, "own_bonds_Å": {"N1–H3": 1.03, "N1–N4": 1.44, "N4–H5": 1.03, "N4–H6": 1.03, "H2–Br7": 1.47}, "bader_charge_e": -0.45, "bader_charges_e": {"N1": -0.78, "H2": 0.15, "H3": 0.34, "N4": -0.74, "H5": 0.37, "H6": 0.37, "Br7": -0.16}, "work_function_eV": {"the_layer_alone": 4.43, "with_it": 3.86}, "wavenumbers_cm-1": "237i 55 59 83 136 191 233 368 381 422 478 526 915 1069 1166 1336 1542 2177 3256 3326 3338", "to_the_nearest_spectators_Å": ["H5–Br(l) 2.82", "H3–Br(l) 2.95", "Br7–Br(l) 3.66"], "structure_Å": "N1 0.00 0.00 2.05; H2 2.06 0.75 3.06; H3 0.43 -0.61 2.75; N4 -1.44 -0.08 2.16; H5 -1.79 0.70 2.72; H6 -1.73 -0.96 2.60; Br7 3.26 -0.05 2.81; Mo(s) 0.61 -0.04 0.07; Mo(s) -2.19 0.01 0.03; Mo(s) 3.30 -0.01 0.02; Br(l) -1.51 3.44 2.11; Br(l) -0.04 -3.45 2.10; Br(l) 3.92 3.47 2.08"}}, "notes": ["The clean face's top is no saddle."], "run_times": ["a search for a fragment's layers with the learned potential PET-MAD (78 atoms): 1,186 s on 16 vCPUs (AMD EPYC).", "anneals by molecular dynamics, and relaxations with a learned potential, and not DFT (68 atoms): 87 s on one shared H100.", "relaxations with a learned potential, and not DFT (68 atoms): 1 s on one shared H100.", "rev-vdW-DF2 relaxation of a slab in our DFT code, 4 runs (68 atoms): 43 to 48 s each on 16 vCPUs (AMD EPYC).", "rev-vdW-DF2 single point on a slab in our DFT code, with a search for lower electronic states, 3 runs (68 to 75 atoms): 23 to 584 s each on 16 vCPUs (AMD EPYC, Intel Xeon).", "a search for a fragment's poses with the learned potential PET-MAD (70 atoms): 176 s on 16 vCPUs (AMD EPYC).", "a search for a step's saddles with the learned potential PET-MAD, 2 runs (71 to 75 atoms): 765 to 2,170 s each on 16 vCPUs (AMD EPYC).", "a search for a fragment's poses among spectators with the learned potential PET-MAD (74 atoms): 193 s on 16 vCPUs (AMD EPYC).", "rev-vdW-DF2 search for a saddle and its ends in our DFT code, with the learned potential PET-MAD choosing the steps (75 atoms): 954 s on 16 vCPUs (AMD EPYC).", "r²SCAN+rVV10 single point on a slab in our DFT code, with a search for lower electronic states, 2 runs (68 to 75 atoms): 98 to 423 s each on 16 vCPUs (AMD EPYC, Intel Xeon).", "optB88-vdW single point on a slab in our DFT code, with a search for lower electronic states, 2 runs (68 to 75 atoms): 29 to 97 s each on 16 vCPUs (AMD EPYC, Intel Xeon).", "RPBE single point on a slab in our DFT code, with a search for lower electronic states, 2 runs (68 to 75 atoms): 28 to 61 s each on 16 vCPUs (AMD EPYC, Intel Xeon).", "rev-vdW-DF2 force constants of an adsorbate by finite differences in our DFT code, 2 runs (75 atoms): 599 to 934 s each on 16 vCPUs (Intel Xeon)."]}